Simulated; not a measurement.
{"formula": "PrFe4P12", "space_group": "Im-3", "property": "relaxed structure and ground state", "method": {"name": "r²SCAN+D3", "program": "our DFT code", "in_general": "The crystal is relaxed with density functional theory in our DFT code, a plane-wave PAW code, using r²SCAN+D3, with spin. That is r²SCAN, a meta-GGA functional, with the D3(BJ) correction for dispersion forces. DFT starts from a learned potential's guess (PET-MAD or PET-OMat) where that lies near the starting structure, and from the starting structure too where the guess goes far. A few collinear magnetic orders are tried wherever a moment survives, and the relaxation keeps the starting symmetry unless such an order lowers it. All this is at 0 K, for perfectly ordered crystals, without zero-point energy, spin–orbit coupling or a Hubbard U. D3 adds an attraction between pairs of atoms, whose strength goes by their elements and their numbers of neighbours. It is used with Becke–Johnson damping and without its three-body term. D4 has one, but its pair terms differ too, since they depend on charges and have other fitted numbers. In the binding between layers, chains or molecules, that difference outweighed the triples in about half of 38 crystals that we compared. For some elements the pairs' strength can change abruptly with the number of neighbours, which put steps of up to 75 meV per atom in the energies of their measured crystals as we scaled the cells. Such steps turned up with Cr, Mn, Fe, Co, Ni, Ge, Mo, Tc, Ru, Pd, In, Sn, W, Re, Tl and Pb, though seldom with some of them.", "caveats": ["Holding 4f in the core leaves false steps in formation energy. Beyond La's own error against measurement, our sesquioxides in plain r²SCAN are bound too weakly by 0.4 eV for each Pr, 0.25 for Nd and 0.1 for Sm, and too strongly by up to 0.1 for Tb to Er and 0.2 for Tm.", "A frozen 4f shell overstates the lanthanides' contraction. In our r²SCAN tests against measured cells, insulators' volumes were typically 2% too large with Pr or Nd and 1 to 2% too small with Dy to Tm, against 0.5% too large with Y, La or Lu.", "Our PAW files hold the 4f electrons of Pr in the core, as those of a trivalent ion, so its 4f moments and levels are left out unless a method treats that shell by name."]}, "notes": ["Pr is calculated as trivalent, with its 4f electrons held in the core, so their moment and levels are left out. Its PAW file is pslibrary's, regenerated by Quantum ESPRESSO 7.5's atomic code with an added f projector that was set by agreement with VASP.", "The dispersion term of r²SCAN+D3 can change abruptly with an atom's number of neighbours. As we scaled measured crystals' cells, this put steps of up to 43 meV per atom in the energies of some with Fe. We didn't check this crystal or its elements' references for such a step. One could make its cell and energy wrong."], "caution": "Some of these results are doubtful; see the notes after them.", "structure": {"cell": {"a": 7.757}, "sites": [["Pr", "2a", 0, 0, 0], ["Fe", "8c", 0.25, 0.25, 0.25], ["P", "24g", 0, 0.1512, 0.3537]], "relaxed_in": "r²SCAN+D3", "starting_structure": "a measured one from the Crystallography Open Database", "before_relaxation": {"space_group": "Im-3", "cell": {"a": 7.813}, "sites": [["Pr", "2a", 0, 0, 0], ["Fe", "8c", 0.25, 0.25, 0.25], ["P", "24g", 0, 0.1508, 0.3521]]}}, "values": {"volume_Å3_per_atom": 13.73, "density_g_per_cm3": 5.24, "formation_energy_eV_per_atom": -0.599, "band_gap_eV": 0.0, "magnetic_order_without_4f_moments": "none"}, "measured": ["Measured at an unlisted temperature: a = 7.813 Å (Journal of Alloys and Compounds 323, 516, 2001; COD 1526596). The relaxed volume is 2.1% smaller. In the measured cell, the relaxed fractional coordinates put every atom within 0.02 Å of its measured place."], "notes_on_the_results": {"notes": ["Relaxed PrFe₄P₁₂: space group Im-3, 17 atoms in the primitive cell, 13.73 Å³ per atom, 5.24 g/cm³", "Neighbours: Pr has 12 P at 2.98 Å and 8 Fe at 3.36 Å [distorted PrP₁₂ icosahedron]. Fe has 6 P at 2.23 Å and 2 Pr at 3.36 Å [FeP₆ octahedron, angles 82 to 98°]. P has 2 Fe at 2.23 Å, 2 P at 2.27 and 2.35 Å and 1 Pr at 2.98 Å. The shortest Fe–Fe distance is 3.88 Å.", "Formation energy: −0.599 eV per atom, from double hcp Pr (space group P6_3/mmc), ferromagnetic bcc Fe (space group Im-3m) and black P (space group Cmce; measured enthalpies start from red P or else from white P, which lies higher).", "Holding 4f in the core leaves false steps in formation energy. Beyond La's own error against measurement, our sesquioxides in plain r²SCAN are bound too weakly by 0.4 eV for each Pr, 0.25 for Nd and 0.1 for Sm, and too strongly by up to 0.1 for Tb to Er and 0.2 for Tm. Gd's and Lu's, with 4f in the valence, are 0.15 and 0.2 too weak on that scale. The steps are smaller in alloys. The energy above competing phases mostly cancels these steps. r²SCAN puts the magnetic metals Cr, Fe and Co too low in energy beside many of their compounds, so one that has been made can seem unstable, most of all where that element is among its competing phases. In our tests, the formation energies of CoSb, Co₂P, Zr₂Co, HfCo₂, FeGe, FeSi and Cr₃Si lay about 0.1 to 0.2 eV per atom above measured ones, but those of Pt's alloys with Cr or Fe (CrPt₃, FePt, FePt₃ and Fe₃Pt) lay about as far below. A frozen 4f shell overstates the lanthanides' contraction. In our r²SCAN tests against measured cells, insulators' volumes were typically 2% too large with Pr or Nd and 1 to 2% too small with Dy to Tm, against 0.5% too large with Y, La or Lu.", "Magnetism: no moments. No lower state came from starting with parallel or opposed spins. The first, coarse run had moments, which died in the relaxation. Pr's 4f moment is left out, since its 4f electrons are held in the core.", "Band gap (r²SCAN+D3): none, so it is a metal. The density of states at the Fermi level, averaged over about 0.1 eV, is 0.36 per eV per atom."], "on_the_method": {"caveats": ["The steps are smaller in alloys. The energy above competing phases mostly cancels these steps. r²SCAN puts the magnetic metals Cr, Fe and Co too low in energy beside many of their compounds, so one that has been made can seem unstable, most of all where that element is among its competing phases. In our tests, the formation energies of CoSb, Co₂P, Zr₂Co, HfCo₂, FeGe, FeSi and Cr₃Si lay about 0.1 to 0.2 eV per atom above measured ones, but those of Pt's alloys with Cr or Fe (CrPt₃, FePt, FePt₃ and Fe₃Pt) lay about as far below."]}}, "run_times": {"this_calculation": ["Our DFT code, r²SCAN+D3 single point, 7 runs (17 atoms): from 10 s (6×6×6 k-mesh, spin-polarised, light settings) to 63 s (5×5×5 k-mesh, spin-polarised, light settings) on 4 vCPUs, summing to 4.0 min.", "Our DFT code, r²SCAN+D3 single point, 2 runs (spin-polarised, light settings): 31 s (34 atoms, 54 k-points) and 44 s (17 atoms, 5×5×5 k-mesh) on 16 vCPUs (AMD EPYC).", "Our DFT code, r²SCAN+D3 relaxation, 2 runs (17 atoms, 6×6×6 k-mesh, spin-polarised, 5 steps): 9 to 18 s each on 16 vCPUs.", "Our DFT code, r²SCAN+D3 single point (34 atoms, 54 k-points, spin-polarised, light settings): 18 s on 16 vCPUs (Intel Xeon).", "Our DFT code, r²SCAN+D3 single point with band energies (17 atoms, 6×6×6 k-mesh, bands at 57 k-points): 12 s on 16 vCPUs (Intel Xeon).", "s-dftd3, D3 dispersion energies at several volumes (17 atoms): 1 s on 4 vCPUs (AMD EPYC).", "Together these used 51 vCPU-minutes."]}}